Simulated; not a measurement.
{"formula": "NbI5", "space_group": "P-1", "property": "relaxed structure and ground state", "method": {"name": "RPBE", "program": "dft", "in_general": "The crystal is relaxed with density functional theory in a plane-wave PAW code, using RPBE, a GGA functional, with spin. DFT starts from a learned potential's guess (PET-MAD or PET-OMat) where that lies near the starting structure, and from the starting structure too where the guess goes far. A few collinear magnetic orders are tried wherever a moment survives, and the relaxation keeps the starting symmetry unless such an order lowers it. All this is at 0 K, for perfectly ordered crystals, without zero-point energy, spin–orbit coupling, a Hubbard U or long-range dispersion forces.", "caveats": ["Spin–orbit coupling, which is left out, may narrow this gap. In our tests on 207 iodides, pooled over methods from PBE and r²SCAN to hybrids and G₀W₀, it took 0.2 eV off the gap in the median, and up to 0.5."]}, "caution": "Some of these results are doubtful; see the notes after them.", "values": {"volume_Å3_per_atom": 68.66, "density_g_per_cm3": 2.93, "formation_energy_eV_per_atom": -0.474, "band_gap_eV": 1.05, "least_direct_gap_eV": 1.05, "magnetic_order": "none"}, "structure": {"cell": {"a": 8.737, "b": 10.106, "c": 12.133, "alpha": 113.99, "beta": 82.02, "gamma": 122.21}, "sites": [["Nb", "2i", 0.0905, 0.1861, 0.2041], ["I", "2i", 0.108, 0.8468, 0.608], ["I", "2i", 0.0459, 0.6507, 0.843], ["I", "2i", 0.2262, 0.1396, 0.9593], ["I", "2i", 0.2122, -0.008, 0.2173], ["I", "2i", 0.4141, 0.4758, 0.2979]], "relaxed_in": "RPBE", "starting_structure": "a measured one from the Crystallography Open Database", "before_relaxation": {"space_group": "P-1", "cell": {"a": 6.977, "b": 7.591, "c": 10.322, "alpha": 109.07, "beta": 90.93, "gamma": 116.17}, "sites": [["Nb", "2i", 0.1066, 0.2243, 0.2242], ["I", "2i", 0.0781, 0.8134, 0.5585], ["I", "2i", 0.1271, 0.6116, 0.8508], ["I", "2i", 0.2483, 0.1893, 0.9545], ["I", "2i", 0.3154, 0.0051, 0.2512], ["I", "2i", 0.4618, 0.5921, 0.3364]]}}, "measured": ["Measured at an unlisted temperature: a = 6.977 Å, b = 7.591 Å, c = 10.322 Å, α = 109.07°, β = 90.93° and γ = 116.17° (Zeitschrift für Naturforschung B 35, 12, 1980; COD 7221145). The relaxed volume is 80.9% larger. In the measured cell, the relaxed fractional coordinates put every atom within 0.76 Å of its measured place."], "notes_on_the_results": {"notes": ["Relaxed NbI₅: space group P-1, 12 atoms in the primitive cell, 68.66 Å³ per atom, 2.93 g/cm³", "Neighbours: Nb has 6 I (2 at 2.69, 2 at 2.74 and 2 at 2.99 Å) [NbI₆ octahedron, uneven bonds, angles 77 to 106°]. I1 has 1 Nb at 2.69 Å. I2 has 1 Nb at 2.74 Å. I3 has 2 Nb at 2.99 Å (103° apart). I4 has 1 Nb at 2.74 Å. I5 has 1 Nb at 2.69 Å.", "The strongest bonds, judged by their lengths, form separate Nb₂I₁₀ groups, and the shortest contact between those is I–I at 5.08 Å.", "DFT ends in this structure from a learned potential's guess, which lay near the starting structure.", "Formation energy: −0.474 eV per atom, from bcc Nb (space group Im-3m) and solid I₂ (space group Cmce).", "Magnetism: no moments survive from a start with parallel spins.", "Band gap (RPBE): 1.05 eV, direct, at the zone-boundary point k = (0, 0.5, 0). Spin–orbit coupling, which is left out, may narrow this gap. In our tests on 207 iodides, pooled over methods from PBE and r²SCAN to hybrids and G₀W₀, it took 0.2 eV off the gap in the median, and up to 0.5. Here k is in the reciprocal axes of the conventional cell."], "on_the_method": {"caveats": ["Its layers, chains or molecules are all but unbound in this functional, so its volume probably depends on where the relaxation stopped."]}}, "run_times": {"this_calculation": ["RPBE single point (12 atoms, 24 k-points, spin-polarised): 26 s on 4 vCPUs (AMD EPYC).", "RPBE relaxation, 3 runs (12 atoms): from 9 s (36 k-points, 2 steps) to 59 s (48 k-points, 22 steps) on 16 vCPUs, summing to 1.7 min.", "RPBE single point with band energies (12 atoms, 12 k-points, bands at 94 k-points): 59 s on 16 vCPUs (Intel Xeon).", "RPBE single point with band energies, 2 runs (12 atoms, 12 k-points): 14 s (bands at 15 k-points) and 22 s (bands at 31 k-points) on 4 vCPUs (AMD EPYC).", "Together these used 47 vCPU-minutes."]}}